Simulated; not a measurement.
{"formula": "Rb2Pb(SeO3)2", "space_group": "R-3m", "property": "relaxed structure and formation energy", "method": {"name": "r²SCAN", "program": "dft", "known_error": "On oxides and halides in our tests, it missed measured formation enthalpies by 0.07 eV per atom and volumes by 1% on average. Its competing phases and elements may have used any of our builds. Put on one zero, their energies agreed within 0.13 meV per atom in nine of ten, but about one magnetic run in fifty ended in another state."}, "notes": ["A learned potential took the relaxation's first steps, and DFT finished it. No distortion of lower symmetry was looked for, except any that an order of spins or orbitals brings, so the crystal may be unstable against one.", "The values with spin–orbit coupling rest on a further run, with no atom moved. All the others leave it out. In our tests on four compounds of Pb, formation energies lay 0.12 eV per atom below measured enthalpies on average without the coupling, and 0.03 below with it.", "The hull is built from a list of measured and predicted phases of these elements, in the same method. Most of those were relaxed by a learned potential and then loosely by DFT, which in a few left the potential's cell as it was.", "Without spin–orbit coupling, which lowers free atoms of Tl, Pb, Bi and Po, the cohesive energy is too high.", "The formation energy is relative to bcc Rb, fcc Pb, trigonal Se and O₂ molecules.", "Our list of phases has no other structure of this formula, so none was compared.", "The gap in r²SCAN is typically 20 to 30% too narrow, by our tests.", "With spin–orbit coupling a gap in r²SCAN is usually too narrow, so it needn't be nearer the real one than the gap without."], "structure": {"cell": {"a": 5.963, "c": 20.373}, "sites": [["Rb", "6c", 0, 0, 0.198], ["Pb", "3a", 0, 0, 0], ["Se", "6c", 0, 0, 0.3828], ["O", "18h", 0.1496, 0.8504, 0.5826]], "relaxed_in": "r²SCAN", "before_relaxation": {"source": "a calculated one, made by putting other elements into a structure from the Materials Project or the Crystallography Open Database and relaxing it with the learned potential PET-OMat", "space_group": "R-3m", "cell": {"a": 6.098, "c": 20.672}, "sites": [["Rb", "6c", 0, 0, 0.1975], ["Pb", "3a", 0, 0, 0], ["Se", "6c", 0, 0, 0.3806], ["O", "18h", 0.1492, 0.8508, 0.5848]]}}, "values": {"formation_energy_eV_per_atom": -1.374, "energy_above_hull_meV_per_atom": 0, "cohesive_energy_eV_per_atom": 3.78, "band_gap_eV": 3.58, "gap_is_direct": false, "least_direct_gap_eV": 3.93, "density_g_per_cm3": 5.02, "volume_Å3_per_atom": 19.01, "magnetic_order": "none", "formation_energy_with_spin_orbit_eV_per_atom": -1.342, "band_gap_with_spin_orbit_eV": 3.24, "least_direct_gap_with_spin_orbit_eV": 3.61, "dimensions_of_bonding": 3, "is_polar": false, "nearest_neighbours_Å": {"Se–O": 1.7, "Pb–O": 2.56, "Rb–O": 3.0}, "neighbours": {"Rb": "9 O (3 at 3.00 and 6 at 3.16 Å), 3 Rb at 3.67 Å and 4 Se (1 at 3.77 and 3 at 3.86 Å) [3 more Se at 4.58 Å]", "Pb": "6 O at 2.56 Å [PbO₆ octahedron, angles 80 to 100°]", "Se": "3 O at 1.70 Å and 4 Rb (1 at 3.77 and 3 at 3.86 Å)", "O": "1 Se at 1.70 Å, 1 Pb at 2.56 Å (Se–O–Pb 113°) and 3 Rb (1 at 3.00 and 2 at 3.16 Å)"}, "lowest_mixture_of_other_formulas": [{"formula": "Rb2SeO3", "space_group": "C2/m", "share_of_atoms": 0.545, "formation_energy_eV_per_atom": -1.58, "structure_is_by_analogy": true}, {"formula": "PbSeO3", "space_group": "P2_1/m", "share_of_atoms": 0.455, "formation_energy_eV_per_atom": -1.117, "structure_is_from": "the Materials Project"}], "energy_above_that_mixture_meV_per_atom": -4}, "notes_on_the_results": {"notes": ["Through its 6 O, Pb shares corners with 6 Se. Through its 3 O, Se shares corners with 3 Pb. That count leaves out Rb.", "The relaxed crystal is itself among the listed phases, one built by analogy with a form of Rb₂CdSe₂O₆.", "No moments survive from a start with parallel spins.", "The band gap is indirect, from a point near k = (0.29, 0.38, 0.69) to the zone-boundary point k = (0, 0, 1.5). The least direct gap lies at the zone-boundary point k = (0, 0, 1.5). Here k is in the reciprocal axes of the conventional cell."]}, "run_times": {"relaxation_and_ground_state": ["r²SCAN single point, 3 runs (11 atoms): from 6 s (36 k-points) to 19 s (4×4×4 k-mesh, spin-polarised) on 4 vCPUs, summing to 37 s.", "r²SCAN relaxation (11 atoms, 4×4×4 k-mesh, 5 steps): 16 s on 4 vCPUs (Intel Xeon).", "r²SCAN single point with band energies, 2 runs (11 atoms, 4×4×4 k-mesh): 12 s (bands at 26 k-points) and 13 s (bands at 49 k-points) on 4 vCPUs (AMD EPYC).", "r²SCAN+SOC single point with band energies, 2 runs (11 atoms, 36 k-points): 4 s (bands at 10 k-points) and 9 s (with a search for the band edges over many further k-points) on 16 vCPUs (AMD EPYC).", "Together these used 8.7 vCPU-minutes."]}}